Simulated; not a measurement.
{"step": "Al(N(CH3)2)3F* → Al(N(CH3)2)3* + F*", "face": "γ-TiAl(110)", "about": "Part of a network of reactions for the thermal atomic layer deposition of TiAl on itself. The slab was cut from the crystal at rev-vdW-DF2's lattice (a = 2.808, c = 4.064 Å), and is 8.4 Å thick, with its lowest 57% of atoms held and Al outermost. Its indices are those of the usual four-atom cell, whose a is √2 times that one. In rev-vdW-DF2 it had the lowest surface energy, by only 1 to 3%, of 8 endings of 5 low-index faces that aren't polar, each in its smallest cell, at chemical potentials midway between those of the film's equilibria with its two neighbouring solids. In rev-vdW-DF2's tests of this slab with Cl, CO and an adatom, a finer k-mesh than the energies' moved an energy of adsorption by up to 0.02 eV (1.3%), a wider cell (where the site was the same) by 0.02 eV (1.4%), and more held layers by 0.09 eV (6.0%), where the percentages are of those energies' mean size. The film is taken to be this form of the crystal, though it may grow in another, or be amorphous. The clean slab has no moment in rev-vdW-DF2, but r²SCAN+rVV10 has a magnetic state that is 5 meV an atom lower, which isn't used.", "method": "Plane-wave PAW DFT in our DFT code. rev-vdW-DF2 made the structures and vibrations, from starts that learned potentials proposed, and r²SCAN+rVV10, optB88-vdW and RPBE are single points on those structures. optB88-vdW is close kin to rev-vdW-DF2, so their agreement shows little, and RPBE has no dispersion, so it binds large fragments too weakly. A star marks what is adsorbed. Each fragment is alone in its cell on a clean face, where a film that grows is crowded and rough. Energies are electronic, with no zero-point energy unless they say so. The slab is Al64Ti48, with its lowest 64 atoms held, in a cell of 1.83 nm² by 27.5 Å, with a dipole correction. Its k-mesh is 2×2 shifted for structures and 2×2 shifted for energies, which are extrapolated from a Gaussian smearing of 0.2 eV. Each energy had a search for lower electronic states. rev-vdW-DF2's also tested for a magnet, and the other methods have spin only where it found one. Wavenumbers are with the slab held still, so by the reduced mass the stretch of a bond to one of its atoms is too low, by up to about half where that atom is much the lighter. Reactants and products are each at their lowest found, and apart, from runs that aren't among those timed here. For a metal complex that any cycle doses, a whole silane, H2, O2, O3 and N2O, that is only among the forms in which it lands from the gas. Atoms count as bonded within 1.22 times the sum of their covalent radii plus 0.1 Å, and hollows of different stacking aren't told apart.", "search": "The learned potential PET-MAD began 18 scans and 40 guesses with the bonds half made, and refined the lowest, which it also tried at 24 other places. Another learned potential climbed from 32 copies of the lowest tops. DFT tried 2 of the lowest paths, and a lower one may exist. Moves between sites and conformers are taken to be faster than the step. One calculator jumped between all these structures, which is the likely cause of any warning on its trajectory's energy.", "known_errors": ["Against 15 barriers of small molecules on Ru, Rh, Ir and NiAl, derived from measurements (three are those of functionals that match molecular beams, one of them RPBE), the mean absolute error was 0.41 eV (46% of the mean size) in rev-vdW-DF2, 0.50 (55%) in r²SCAN+rVV10, 0.35 (39%) in optB88-vdW and 0.16 (18%) in RPBE. On average rev-vdW-DF2 put the 7 from the gas 0.56 eV (77%) too low, the 5 splittings on the surface 0.29 eV (31%) too low and the 3 recombinations 0.28 eV (22%) too high. In rev-vdW-DF2, 29 differences between them of over 0.2 eV (0.87 on average) were 58% off, and 86% had the right sign. So rev-vdW-DF2 missed our pass mark (0.2 eV and 25%, with differences under 50% off and 85% right in sign). RPBE met it. Trends between faces are barely tested. No measured case had a halogen, a precursor or a large ligand, or was on Mo or a silicide.", "In all 26 whole reactions that were checked against tabulated enthalpies (of metal halides, carbonyls and RuO₄), all four methods put the way from the gaseous precursor to the film too far uphill, by a mean 1.6 to 1.9 eV a molecule (47% to 57% of the mean size). Their spread doesn't show this error, and how it's shared among the steps is unknown.", "A random 162 steps were searched again on PET-MAD alone, about three times as hard and from another seed. In rev-vdW-DF2 its top was over 0.1 eV lower (about 14% of a typical barrier) in 24, and that much higher in 11. Only 10 of the lower ones were converged saddles that lead to the products, and those were at most 0.5 eV lower.", "As a test of the program alone, VASP made r²SCAN+rVV10 single points on the same structures for 1099 steps of smaller fragments without spin. Its barriers differed from our DFT code's by a mean 0.004 eV (0.6% of their mean size), and by at most 0.03."], "outcome": "The top is a saddle that was converged on DFT's forces, with a negative curvature along its mode. DFT relaxations from its two sides gave the structures before and after it. Those could stop at 0.05 eV/Å, so either may be a shelf and no true minimum.", "top_above_the_reactants_eV": {"rev-vdW-DF2": 0.68, "r²SCAN+rVV10": 0.7, "optB88-vdW": 0.72, "RPBE": 0.54, "range": "0.18 eV, 27% of their mean size (0.04 eV without RPBE)"}, "reaction_energy_eV": {"rev-vdW-DF2": 0.22, "r²SCAN+rVV10": 0.25, "optB88-vdW": 0.3, "RPBE": 0.13, "range": "0.17 eV, 76% of their mean size (0.08 eV without RPBE)", "signs": "agree"}, "rates": {"about": "By transition-state theory, at kT/h over the highest in free energy of the top and the two sides, with no tunnelling, diffusion or count of equivalent paths. Where two fragments meet, a constant is per site, and is to be multiplied by both coverages. The adsorbate's atoms vibrate harmonically on a rigid slab, with imaginary modes and those under 50 cm⁻¹ raised to that, which understates the entropy of what is loosely bound.", "°C": [200, 300, 400], "forward": {"rev-vdW-DF2_zero_point_change_to_the_top_eV": -0.08, "rev-vdW-DF2_prefactor_over_the_top_at_300_°C_per_s": "3.9e+13", "log10_rate_constant_per_s": {"rev-vdW-DF2": [7.1, 8.3, 9.1], "r²SCAN+rVV10": [6.9, 8.1, 9.0], "optB88-vdW": [6.7, 8.0, 8.9], "RPBE": [8.6, 9.5, 10.2], "range": [1.9, 1.5, 1.3], "range_without_RPBE": [0.4, 0.3, 0.2]}}, "backward": {"rev-vdW-DF2_zero_point_change_to_the_top_eV": 0.01, "rev-vdW-DF2_prefactor_over_the_top_at_300_°C_per_s": "6.2e+12", "log10_rate_constant_per_s": {"rev-vdW-DF2": [7.7, 8.6, 9.2], "r²SCAN+rVV10": [8.0, 8.8, 9.4], "optB88-vdW": [8.2, 9.0, 9.6], "RPBE": [8.3, 9.1, 9.7], "range": [0.6, 0.5, 0.5], "range_without_RPBE": [0.5, 0.4, 0.4]}}}, "in_rev-vdW-DF2": {"apart": {"Al(N(CH3)2)3F*": "Al to 1 Al; N to 1 Al (×3)", "Al(N(CH3)2)3*": "Al to 4 Al and 1 Ti; N to 1 Al (×2)", "F*": "F to 2 Al"}, "along_the_path": {"before": {"eV_against_the_top_on_the_structures_mesh": -0.37, "parting_Al1–F29_Å": 1.77, "bonded": "N to 1 Al (×2); F to 1 Al"}, "top": {"eV_against_the_top_on_the_structures_mesh": 0.0, "parting_Al1–F29_Å": 2.46, "bonded": "Al to 2 Al and 1 Ti; N to 1 Al (×2); F to 1 Al"}, "after": {"eV_against_the_top_on_the_structures_mesh": -0.18, "parting_Al1–F29_Å": 3.54, "bonded": "Al to 2 Al and 1 Ti; N to 1 Al (×2); F to 1 Al"}}, "at_the_top": {"bonds_to_the_slab_Å": {"Al1–Al(s)": [2.92, 2.96], "Al1–Ti(s)": [3.23], "N15–Al(s)": [1.98], "N24–Al(s)": [2.03], "F29–Al(s)": [1.73]}, "own_bonds_Å": {"Al1–N6": 1.83, "C2–N6": 1.45, "N6–C7": 1.44, "Al1–N15": 2.1, "C11–N15": 1.49, "N15–C16": 1.48, "Al1–N24": 2.01, "C20–N24": 1.48, "N24–C25": 1.49}, "bader_charge_e": -1.6, "bader_charges_e": {"Al1": 1.91, "C2": 0.36, "N6": -1.36, "C7": 0.37, "C11": 0.29, "N15": -1.48, "C16": 0.3, "C20": 0.28, "N24": -1.49, "C25": 0.28, "F29": -0.94}, "work_function_eV": {"clean": 4.27, "with_it": 4.04}, "d_band_centre_of_the_bonded_atoms_when_clean_eV": 1.13, "largest_move_of_a_slab_atom_Å": 0.27, "wavenumbers_cm-1": "95i 53 61 70 78 89 121 126 152 160 170 188 192 222 228 234 240 250 255 268 280 291 308 318 354 366 395 438 470 488 510 528 587 871 882 968 1006 1013 1056 1066 1074 1076 1079 1089 1115 1129 1138 1165 1185 1200 1243 1377 1381 1391 1398 1404 1409 1414 1416 1419 1423 1429 1432 1445 1447 1448 1457 1466 1469 2811 2820 2826 2845 2880 2892 2895 2909 2932 2944 2959 2960 2966 2991 2996 3000 3016 3091", "structure_Å": "Al1 0.00 0.00 2.01; C2 0.67 0.02 4.77; H3 -0.21 0.69 4.74; H4 0.41 -0.83 5.44; H5 1.49 0.58 5.29; N6 1.05 -0.43 3.45; C7 2.20 -1.29 3.50; H8 3.07 -0.77 3.97; H9 2.02 -2.21 4.09; H10 2.51 -1.60 2.49; C11 1.48 2.44 2.76; H12 1.73 3.49 2.50; H13 2.27 1.80 2.36; H14 1.47 2.33 3.85; N15 0.15 2.09 2.19; C16 -0.82 2.97 2.89; H17 -0.49 4.02 2.82; H18 -0.90 2.71 3.96; H19 -1.82 2.90 2.44; C20 -2.83 0.46 2.75; H21 -2.83 1.33 2.09; H22 -3.87 0.06 2.78; H23 -2.56 0.76 3.78; N24 -1.91 -0.59 2.25; C25 -2.13 -1.77 3.12; H26 -1.51 -2.62 2.80; H27 -3.19 -2.07 3.08; H28 -1.87 -1.53 4.16; F29 0.29 -2.43 1.80; Ti(s) 0.11 -0.16 -1.21; Al(s) -2.21 -0.92 0.26; Al(s) 0.14 2.30 0.22; Al(s) 0.10 -2.68 0.10"}}, "notes": ["Whatever has over nine atoms other than H is in a wider cell than the rest. Each energy is taken against its own cell's clean slab."], "run_times": ["a search for a fragment's poses with the learned potential PET-MAD (141 atoms): 1,107 s on 16 vCPUs (AMD EPYC).", "a search for a step's saddles with the learned potential PET-MAD (141 atoms): 1,724 s on 16 vCPUs (Intel Xeon).", "rev-vdW-DF2 search for a saddle and its ends in our DFT code, with the learned potential PET-MAD choosing the steps (141 atoms): 1,378 s on 16 vCPUs (Intel Xeon).", "rev-vdW-DF2 relaxation of a slab in our DFT code (112 atoms): 58 s on 16 vCPUs (AMD EPYC).", "rev-vdW-DF2 single point on a slab in our DFT code, with a search for lower electronic states, 3 runs (112 to 141 atoms): 32 to 693 s each on 16 vCPUs (AMD EPYC).", "r²SCAN+rVV10 single point on a slab in our DFT code, with a search for lower electronic states, 2 runs (112 to 141 atoms): 96 to 216 s each on 16 vCPUs (AMD EPYC, Intel Xeon).", "optB88-vdW single point on a slab in our DFT code, with a search for lower electronic states, 2 runs (112 to 141 atoms): 53 to 65 s each on 16 vCPUs (AMD EPYC).", "RPBE single point on a slab in our DFT code, with a search for lower electronic states, 2 runs (112 to 141 atoms): 35 to 51 s each on 16 vCPUs (AMD EPYC).", "searches for saddles and their ends with a learned potential, and not DFT (141 atoms): 28 s on one shared H100.", "rev-vdW-DF2 force constants of an adsorbate by finite differences in our DFT code, 5 runs (141 atoms): 982 to 5,341 s each on 16 vCPUs (AMD EPYC, Intel Xeon)."]}